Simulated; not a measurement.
{"material": "amorphous SiO₂/largely crystalline HfO₂ with an oxide layer of 75% Zr and 25% Sn", "family": "dipole layers between amorphous silica and largely crystalline hafnia", "design": {"dopant": "Zr", "codopant": "Sn", "share": 25}, "added_cations_1e14_per_cm2": {"Sn": 1.81, "Zr": 5.44}, "method": "Learned potentials made this structure. NEP89 quenched the two films, and PET-MAD relaxed them, and then, with every mass set to 25 u, melted the middle of the stack at 5000 K, held it at 3200 K for 4.5 ps, cooled it to 1400 K in 9 ps and then to 100 K, and relaxed it. r²SCAN at 500 eV (PAW, Γ point, dipole correction) then relaxed it for up to 12 steps, towards 0.12 eV/Å. Atoms tagged 0 stayed where the potentials put them, and those tagged 2 moved as one body. The undoped stacks' and crystalline oxides' values were calculated beforehand in the DFT code, with the same PAW files. A threshold shift is the vacuum step of a blank, which is the same stack with a layer of HfO₂, less this stack's.", "check_against_measurements": "This method missed its check: for six elements, differences between mean shifts were 0.32 V off, where 0.25 was allowed and predicting no change gives 0.44. That supports a large change's direction, and not its size. The other quantities are unchecked. No measured shift was compared for Sn. No measured shift was compared for Zr.", "limits": "There is no silicon channel, gate metal or fixed charge, and the layer was put at the interface by hand. The potentials have no explicit long-range electrostatics. PET-MAD's energies favour large dipoles more than r²SCAN's do, so it probably exaggerates differences between layers. The slab's free faces can set its gap. The melt's height is fixed by an assumed volume for each oxide, which the added thickness mostly repeats.", "note": "This is one small glass. Its step scatters from glass to glass by 0.6 to 1.2 V, depending on the layer, so only the mean of many is a prediction. A state's shares are as the DFT code divides it among the atoms, and another division would give other shares.", "zero_of_the_shifts": "The blank only adds HfO₂ to HfO₂, which should shift nothing, yet its vacuum step lies 0.26 ± 0.05 V from that of the stack with no layer, for an unknown cause. So the zero of these shifts is unsure by about that much, and those from the blank were mostly more negative than the measured ones. This layer's mean shift is negative from the blank and positive from the stack with no layer, so the calculation doesn't show which way it moves a threshold.", "threshold_shift_of_all_cells_V": {"mean": -0.15, "standard_error": 0.069, "cells": 124, "mean_from_the_stack_with_no_layer": 0.107}, "r2SCAN": {"vacuum_step_hafnia_less_silica_eV": -1.233, "slab_gap_eV": 3.545, "highest_filled_state_shares": {"O": 0.94, "Si": 0.0, "Hf": 0.04, "Zr": 0.02, "Sn": 0.0}, "lowest_empty_state_shares": {"O": 0.49, "Si": 0.0, "Hf": 0.08, "Zr": 0.13, "Sn": 0.29}, "threshold_shift_V": 0.349, "largest_force_left_eV_per_angstrom": 0.068, "dopants": {"Sn": {"effective_coordination_number": 4.44, "oxygen_bond_angstrom": 1.989, "share_of_its_oxygens_on_Si": 0.22, "share_of_its_oxygens_on_Hf": 0.33}, "Zr": {"effective_coordination_number": 4.88, "oxygen_bond_angstrom": 2.046, "share_of_its_oxygens_on_Si": 0.19, "share_of_its_oxygens_on_Hf": 0.58}}, "Si_O_Si_bridges": 44, "oxygens_on_one_Si": 8, "O_O_bonds": 0}, "structure_from_the_learned_potentials": {"cell_angstrom": [10.5, 10.5, 29.0], "elements": "O Si O O O O Si O O O Si O O Si O O Si Si Si O O Si O O O Si Si O Si O O O Si O O Si Si O O Si O Si O Si O O O O Si Si O O Si O O Si O O Si O O O O O O O Si O O O Si O O O Hf O O O O O Hf O O Hf O O Hf O O O Hf O O O Hf O O O Hf O Hf O O O O O O O O O O O Hf O O Hf Hf Hf O O Hf O O Hf Hf Hf Hf Hf Hf Hf O O O Hf Hf Hf O O O O O O Hf O O Zr Sn Zr O O O Sn O O O Zr O O O O O Zr Zr O O O O Zr", "tags": "010010001011001101110100101100110100100110001000000100100001011101101111112212221112112212212112212111222112122222112122222121222111111121111212111111111111111111111111", "positions_angstrom": [[7.891, 5.193, 6.233], [9.34, 1.727, 10.166], [6.822, 0.282, 7.963], [1.609, 0.13, 7.914], [1.555, 1.339, 10.292], [0.536, 1.276, 5.792], [8.693, 3.921, 6.898], [8.406, 7.182, 7.935], [6.651, 6.798, 10.972], [0.491, 7.145, 7.827], [9.073, 4.549, 10.007], [7.794, 1.831, 9.763], [2.058, 3.404, 5.284], [9.74, 7.282, 8.873], [9.773, 6.02, 9.972], [7.277, 9.278, 9.822], [4.563, 2.6, 8.172], [2.88, 6.487, 15.231], [2.043, 4.848, 12.935], [7.589, 4.519, 10.629], [5.439, 8.671, 7.666], [8.6, 9.334, 10.766], [3.94, 5.146, 5.145], [1.858, 6.798, 5.554], [3.053, 5.201, 9.722], [4.308, 0.776, 5.843], [6.233, 5.349, 10.46], [4.352, 7.023, 15.511], [6.03, 9.64, 8.817], [7.02, 7.79, 5.76], [5.312, 8.622, 12.114], [2.931, 9.5, 11.575], [7.302, 1.797, 8.229], [9.723, 8.583, 9.833], [4.41, 7.724, 5.399], [0.564, 7.515, 6.231], [6.662, 7.719, 12.286], [9.622, 7.086, 5.603], [4.414, 2.258, 5.095], [3.67, 4.016, 10.637], [4.792, 3.661, 17.907], [1.221, 1.483, 8.716], [6.127, 2.892, 8.27], [3.434, 6.524, 5.881], [5.082, 4.545, 11.305], [3.928, 3.719, 7.217], [5.436, 10.142, 5.486], [4.317, 1.161, 7.435], [8.194, 6.815, 6.354], [3.628, 3.622, 5.628], [8.135, 2.38, 6.945], [2.595, 5.344, 16.374], [0.884, 2.815, 6.213], [3.536, 6.479, 7.49], [10.072, 1.432, 8.766], [1.424, 10.497, 6.292], [8.848, 4.271, 8.458], [2.868, 0.084, 5.555], [5.616, 8.594, 6.05], [9.79, 3.226, 10.708], [0.703, 9.109, 5.973], [8.032, 8.639, 12.144], [2.672, 3.778, 11.888], [4.842, 10.012, 9.84], [10.112, 3.799, 6.124], [3.921, 2.726, 9.669], [4.013, 6.299, 9.004], [1.507, 2.741, 7.729], [5.532, 5.656, 9.014], [9.365, 0.34, 11.102], [4.249, 8.911, 10.903], [3.96, 7.601, 9.969], [1.517, 0.714, 13.743], [4.971, 9.078, 18.241], [10.125, 0.701, 22.376], [8.378, 10.085, 22.089], [10.112, 0.971, 20.168], [6.626, 9.763, 23.901], [8.376, 7.361, 21.897], [8.373, 2.112, 21.89], [10.177, 10.143, 18.352], [4.921, 1.117, 18.29], [8.481, 1.126, 18.115], [4.875, 8.615, 23.478], [8.382, 6.27, 18.177], [6.601, 1.454, 16.206], [1.374, 8.617, 23.482], [1.374, 4.838, 22.092], [6.649, 8.787, 20.08], [4.874, 10.086, 22.086], [8.374, 3.362, 23.476], [6.584, 3.528, 19.854], [8.375, 4.836, 22.089], [1.687, 7.497, 14.905], [8.375, 7.662, 19.753], [3.126, 2.07, 23.845], [3.129, 7.321, 23.854], [10.441, 10.084, 16.375], [6.625, 5.95, 22.38], [3.111, 0.999, 20.179], [1.136, 3.826, 15.948], [1.378, 1.039, 18.186], [4.872, 4.838, 22.09], [6.622, 7.322, 23.849], [6.624, 2.07, 23.843], [4.807, 6.194, 18.367], [1.354, 6.256, 18.503], [4.871, 7.362, 21.894], [3.209, 8.772, 20.058], [4.872, 2.112, 21.889], [10.121, 2.069, 23.848], [1.374, 10.087, 22.089], [3.124, 0.701, 22.374], [1.371, 7.364, 21.899], [1.503, 9.041, 18.268], [8.377, 2.362, 19.764], [8.376, 8.614, 23.48], [3.062, 5.074, 18.529], [3.123, 9.763, 23.902], [1.371, 2.114, 21.892], [4.873, 3.362, 23.475], [10.126, 9.761, 23.905], [10.122, 7.319, 23.858], [1.433, 7.726, 19.834], [10.124, 5.952, 22.383], [1.35, 2.319, 19.729], [1.373, 3.365, 23.478], [6.626, 0.699, 22.374], [3.123, 5.953, 22.382], [6.641, 10.198, 18.586], [10.122, 8.732, 19.912], [10.011, 6.254, 20.284], [6.703, 0.974, 20.193], [6.549, 5.075, 18.439], [4.89, 7.653, 19.794], [4.835, 2.441, 19.789], [6.624, 4.511, 23.903], [6.664, 6.232, 20.162], [3.119, 3.541, 19.914], [10.079, 3.492, 19.981], [3.146, 6.241, 20.262], [10.124, 4.51, 23.905], [3.182, 10.201, 18.475], [3.123, 4.511, 23.905], [0.236, 8.99, 12.384], [10.141, 5.05, 18.653], [8.346, 2.381, 16.364], [1.449, 0.675, 15.752], [9.279, 6.888, 14.356], [5.077, 3.58, 15.032], [8.299, 3.713, 17.989], [0.377, 7.389, 13.412], [1.33, 3.754, 18.149], [1.247, 6.069, 12.233], [6.584, 5.648, 16.388], [8.557, 5.753, 15.764], [6.572, 6.712, 13.558], [8.247, 3.947, 15.086], [8.298, 9.085, 18.188], [1.072, 4.184, 14.014], [10.337, 2.251, 16.007], [4.642, 2.175, 16.355], [1.336, 0.062, 11.931], [3.267, 5.566, 13.839], [10.267, 5.218, 16.579], [2.613, 2.512, 15.933], [3.314, 0.163, 16.446], [5.43, 5.513, 14.74]]}, "structure_after_r2SCAN": {"cell_angstrom": [10.5, 10.5, 29.0], "elements": "O Si O O O O Si O O O Si O O Si O O Si Si Si O O Si O O O Si Si O Si O O O Si O O Si Si O O Si O Si O Si O O O O Si Si O O Si O O Si O O Si O O O O O O O Si O O O Si O O O Hf O O O O O Hf O O Hf O O Hf O O O Hf O O O Hf O O O Hf O Hf O O O O O O O O O O O Hf O O Hf Hf Hf O O Hf O O Hf Hf Hf Hf Hf Hf Hf O O O Hf Hf Hf O O O O O O Hf O O Zr Sn Zr O O O Sn O O O Zr O O O O O Zr Zr O O O O Zr", "tags": "010010001011001101110100101100110100100110001000000100100001011101101111112212221112112212212112212111222112122222112122222121222111111121111212111111111111111111111111", "positions_angstrom": [[7.891, 5.193, 6.233], [9.332, 1.757, 10.162], [6.822, 0.282, 7.963], [1.609, 0.13, 7.914], [1.603, 1.387, 10.274], [0.536, 1.276, 5.792], [8.693, 3.921, 6.898], [8.406, 7.182, 7.935], [6.688, 6.817, 10.944], [0.491, 7.145, 7.827], [9.076, 4.561, 10.004], [7.792, 1.857, 9.757], [2.058, 3.404, 5.284], [9.74, 7.282, 8.873], [9.764, 6.037, 9.981], [7.288, 9.286, 9.809], [4.563, 2.6, 8.172], [2.935, 6.692, 15.068], [2.087, 4.972, 12.826], [7.593, 4.523, 10.625], [5.439, 8.671, 7.666], [8.626, 9.373, 10.736], [3.94, 5.146, 5.145], [1.858, 6.798, 5.554], [3.071, 5.186, 9.697], [4.308, 0.776, 5.843], [6.25, 5.369, 10.441], [4.412, 7.216, 15.317], [6.03, 9.64, 8.817], [7.02, 7.79, 5.76], [5.341, 8.616, 12.104], [2.961, 9.506, 11.598], [7.302, 1.797, 8.229], [9.731, 8.611, 9.793], [4.41, 7.724, 5.399], [0.564, 7.515, 6.231], [6.717, 7.752, 12.246], [9.622, 7.086, 5.603], [4.414, 2.258, 5.095], [3.693, 4.019, 10.626], [4.782, 3.947, 17.779], [1.221, 1.483, 8.716], [6.127, 2.892, 8.27], [3.434, 6.524, 5.881], [5.097, 4.577, 11.292], [3.928, 3.719, 7.217], [5.436, 10.142, 5.486], [4.317, 1.161, 7.435], [8.194, 6.815, 6.354], [3.628, 3.622, 5.628], [8.135, 2.38, 6.945], [2.629, 5.592, 16.237], [0.884, 2.815, 6.213], [3.536, 6.479, 7.49], [10.078, 1.44, 8.774], [1.424, 10.497, 6.292], [8.848, 4.271, 8.458], [2.868, 0.084, 5.555], [5.616, 8.594, 6.05], [9.8, 3.245, 10.705], [0.703, 9.109, 5.973], [8.061, 8.69, 12.114], [2.694, 3.806, 11.878], [4.847, 10.007, 9.844], [10.112, 3.799, 6.124], [3.949, 2.721, 9.678], [4.021, 6.302, 8.999], [1.507, 2.741, 7.729], [5.545, 5.672, 9.0], [9.359, 0.378, 11.082], [4.264, 8.904, 10.907], [3.965, 7.593, 9.981], [1.555, 0.865, 13.666], [4.99, 9.398, 18.098], [10.148, 1.072, 22.238], [8.4, 10.456, 21.951], [10.152, 1.322, 20.05], [6.648, 10.134, 23.762], [8.399, 7.732, 21.759], [8.396, 2.483, 21.751], [10.197, 10.455, 18.244], [4.883, 1.421, 18.21], [8.581, 1.447, 18.014], [4.897, 8.987, 23.34], [8.382, 6.575, 18.049], [6.629, 1.586, 16.283], [1.396, 8.988, 23.343], [1.396, 5.21, 21.953], [6.665, 9.138, 19.925], [4.897, 10.457, 21.948], [8.397, 3.734, 23.337], [6.6, 3.874, 19.733], [8.398, 5.208, 21.951], [1.752, 7.693, 14.694], [8.382, 8.003, 19.608], [3.148, 2.441, 23.707], [3.152, 7.693, 23.716], [10.451, 10.354, 16.269], [6.647, 6.321, 22.242], [3.112, 1.345, 20.066], [1.138, 4.073, 15.848], [1.417, 1.35, 18.052], [4.895, 5.209, 21.952], [6.644, 7.693, 23.71], [6.646, 2.442, 23.705], [4.833, 6.506, 18.232], [1.371, 6.571, 18.336], [4.893, 7.734, 21.756], [3.234, 9.103, 19.94], [4.895, 2.483, 21.751], [10.144, 2.44, 23.71], [1.397, 10.458, 21.95], [3.147, 1.072, 22.236], [1.394, 7.736, 21.761], [1.533, 9.348, 18.144], [8.399, 2.704, 19.638], [8.399, 8.986, 23.342], [3.086, 5.388, 18.39], [3.146, 10.134, 23.763], [1.394, 2.485, 21.753], [4.896, 3.734, 23.337], [10.149, 10.133, 23.766], [10.144, 7.691, 23.719], [1.449, 8.033, 19.69], [10.147, 6.324, 22.245], [1.36, 2.649, 19.597], [1.395, 3.736, 23.339], [6.649, 1.071, 22.235], [3.146, 6.324, 22.244], [6.658, 10.546, 18.402], [10.141, 9.067, 19.783], [10.045, 6.602, 20.134], [6.737, 1.32, 20.026], [6.572, 5.392, 18.311], [4.923, 7.987, 19.65], [4.844, 2.791, 19.662], [6.646, 4.882, 23.765], [6.682, 6.587, 20.031], [3.125, 3.884, 19.795], [10.086, 3.848, 19.835], [3.158, 6.582, 20.112], [10.146, 4.881, 23.767], [3.2, 10.509, 18.399], [3.145, 4.882, 23.767], [0.237, 9.084, 12.271], [10.156, 5.392, 18.5], [8.351, 2.604, 16.268], [1.47, 0.925, 15.665], [9.333, 6.933, 14.073], [5.141, 3.684, 14.905], [8.292, 4.001, 17.833], [0.456, 7.451, 13.217], [1.34, 4.063, 18.011], [1.384, 6.193, 12.026], [6.598, 5.821, 16.252], [8.544, 5.923, 15.537], [6.695, 6.75, 13.524], [8.231, 4.093, 14.925], [8.317, 9.413, 18.051], [1.036, 4.449, 13.908], [10.344, 2.512, 15.882], [4.617, 2.357, 16.266], [1.391, 0.129, 11.895], [3.314, 5.687, 13.721], [10.25, 5.486, 16.415], [2.624, 2.781, 15.774], [3.363, 0.458, 16.336], [5.435, 5.617, 14.627]]}, "run_times": ["melt and quench of 2 cells with the learned potential PET-MAD, 64 runs (168 atoms): 4,384 to 7,392 s each on 4 vCPUs (AMD EPYC).", "r²SCAN relaxation, 128 runs (168 atoms): 112 to 1,447 s each on 16 vCPUs (AMD EPYC, Intel Xeon).", "HSE06 single point, 4 runs (168 atoms): 461 to 690 s each on 16 vCPUs (AMD EPYC, Intel Xeon)."]}